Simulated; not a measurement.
{"formula": "Cs3Y2ScS6", "space_group": "C2/m", "property": "effective masses", "method": {"name": "r²SCAN+rVV10 without spin–orbit coupling or phonons, as the bare bands' conductivity masses, averaged over each edge's carriers at 300 K", "program": "The DFT code and BoltzTraP2 26.3.1", "known_error": "In our tests against HSE06 with spin–orbit coupling, r²SCAN's mean masses were 8% off for the electrons of 12 semiconductors and 13% off for the holes of nine, which were mostly too light."}, "notes": ["A carrier's mass is the harmonic mean over directions.", "The distance to the next band is the least at one k-point, among the states within 0.1 eV of the edge.", "Coordinates of k are in the reciprocal axes of the conventional cell.", "The remaining notes are on the crystal's structure and ground state.", "The gap in r²SCAN+rVV10 is typically 20 to 30% too narrow, by our tests."], "caution": "Some of these results are doubtful; see the notes after them.", "values": {"electron_mass_mₑ": 0.53, "electron_masses_by_direction_mₑ": {"at 3° from the normal to the ab plane": 0.63, "across that direction": 0.49}, "electron_density_of_states_mass_mₑ": 1.3, "effective_density_of_conduction_states_at_300_K_per_cm3": 3.5e+19, "conduction_bottom_at": "zone-boundary point k = (0, 1, 0)", "distance_to_the_next_conduction_band_eV": 0.5, "hole_mass_mₑ": 0.98, "hole_masses_by_direction_mₑ": {"along a": 0.7, "along b": 0.7, "normal to the ab plane": 5.0}, "hole_density_of_states_mass_mₑ": 1.9, "effective_density_of_valence_states_at_300_K_per_cm3": 6.4e+19, "valence_top_at": "Γ", "distance_to_the_next_valence_band_eV": 0.0}, "structure": {"cell": {"a": 6.918, "b": 11.979, "c": 8.319, "beta": 106.1}, "sites": [["Cs", "2a", 0, 0, 0], ["Cs", "4g", 0, 0.3311, 0], ["Y", "4h", 0, 0.1665, 0.5], ["Sc", "2d", 0, 0.5, 0.5], ["S", "4i", 0.2394, 0, 0.681], ["S", "8j", 0.2204, 0.3396, 0.6797]], "relaxed_in": "r²SCAN+rVV10", "starting_structure": "a calculated one from the Alexandria database"}, "ground_state": {"method": "r²SCAN+rVV10", "program": "dft", "energy_above_hull_meV_per_atom": 10, "magnetic_order": "none"}, "notes_on_the_results": {"notes": ["Two bands meet at the valence top, to within 5 meV.", "A check of the slopes at some points suggests that the interpolation makes the holes about 9% too heavy."]}, "run_times": {"this_property": ["r²SCAN+rVV10 single point with band energies, 6 runs (12 atoms, 30 k-points): from 6 s (bands at 37 k-points) to 32 s (bands at 320 k-points) on 16 vCPUs (Intel Xeon), summing to 1.9 min.", "BoltzTraP2, band interpolation and Boltzmann transport (12 atoms, 6 bands, 604 irreducible k-points): 25 s on 4 vCPUs (AMD EPYC).", "Together these used 32 vCPU-minutes."]}}